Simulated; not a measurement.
{"formula": "CaAl2", "space_group": "Fd-3m", "property": "surface energy and work function", "of": {"face": "(1 1 1)", "termination": "half a plane of Al, with Ca at 0.58 Å beneath it as cut"}, "method": {"name": "r²SCAN on a slab", "program": "dft", "known_error": "In our r²SCAN tests, work functions were 0.2 eV too low on average and up to 0.7 (37 faces of 16 crystals), and five elements' mean surface energies within 21% of measurement; compounds' are untested."}, "notes": ["The surface stress is rough: in our test on one face of a metal, it went from 0.8 to 1.9 N/m with the mesh and the thickness.", "The cut leaves half of one plane on each side, and a face that ends in a whole plane can have very different values.", "The cut breaks 32.6 Ca–Al (3.31 Å), 10.9 Al–Al (2.82 Å) and 10.9 Ca–Ca (3.46 Å) bonds per nm², for the two new faces together.", "The slab is bare and stoichiometric. A learned potential (PET-OMat) chose its cut and starting positions, from which r²SCAN relaxed it. A reconstruction may have been missed, and no other thickness was tried."], "caution": "The crystal's structure or ground state is in some doubt; see the notes after the results.", "structure": {"origin_choice": 2, "cell": {"a": 7.983}, "sites": [["Ca", "8a", 0.125, 0.125, 0.125], ["Al", "16d", 0.5, 0.5, 0.5]], "relaxed_in": "r²SCAN", "starting_structure": "a measured one from the Crystallography Open Database", "slab": {"atoms": 36, "thickness_A": 13.8, "surface_cell": {"a": 5.64, "b": 9.78, "gamma": 90.0}}}, "values": {"surface_energy_J_per_m2": 1.01, "work_function_eV": 2.79, "tensile_surface_stress_averaged_over_directions_N_per_m": 1.2, "outer_atoms_move_out_from_slab_middle_A": {"Al": -0.19}}, "ground_state": {"method": "r²SCAN", "program": "dft", "energy_above_hull_meV_per_atom": 0, "magnetic_order": "none"}, "notes_on_the_results": {"notes": ["Another cut of this face gives 1.03 J/m², as the mean of its two sides.", "The remaining notes are on the crystal's structure and ground state.", "Learned potentials relaxed some other structures of this formula and put them higher, and DFT didn't calculate them, so one may still be lower."]}, "run_times": {"this_property": ["The learned potential PET-OMat, first guess at the structure, which DFT may not use (6 atoms): 14 s on 4 vCPUs (Intel Xeon).", "The learned potential PET-OMat, screening and relaxations of candidate slabs, 4 runs (at most 112 atoms): from 33 s (1 face) to 76 s (7 faces) on 16 vCPUs, summing to 3.2 min.", "r²SCAN relaxation in a fixed cell, 7 runs (cell with vacuum): from 10 s (18 atoms, 49 k-points, 4 steps) to 53 s (36 atoms, 28 k-points, 5 steps) on 16 vCPUs (AMD EPYC), summing to 3.5 min.", "r²SCAN single point, 9 runs: from 9 s (18 atoms, 100 k-points, cell with vacuum) to 47 s (36 atoms, 60 k-points, cell with vacuum) on 16 vCPUs (AMD EPYC), summing to 4.5 min.", "r²SCAN single point, 3 runs (6 atoms): from 28 s (1,500 k-points) to 47 s (1,610 k-points) on 4 vCPUs (AMD EPYC), summing to 1.7 min.", "Together these used 3.1 vCPU-hours.", "These runs were for 7 cuts of its faces together."]}}